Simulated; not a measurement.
{"formula": "CuInTeS", "space_group": "Cc", "property": "orbital make-up of the electronic states", "method": {"name": "r²SCAN+rVV10, with Löwdin's projections of the states", "program": "our DFT code", "known_error": "In our tests on 61 crystals, our DFT code and VASP agreed within 0.05 eV on a centre and 1 point on a share nine times in ten, but another choice of orbitals often changes a share by 10 to 60% of itself, and typically moves a centre by 0.1 eV, or by 0.3 for an early metal's d and 0.7 for a metal's p."}, "notes": ["Our DFT code projects the states on free atoms' orbitals, made orthogonal by Löwdin's method, and our own script averages over energy, so counts and shares are approximate.", "A shell's centre is the mean energy of the middle 80% of its filled states, over all its element's atoms, and its marks are the means around their 10% and 90% points. Its count includes its share of the bonds, so a formally empty shell has one too.", "Energies are from the valence-band top, and states are counted down to −12 eV, or −17 for In 5s, In 5p, Te 5s, Te 5p and S 3p. A shell may have gaps between its marks, so its centre is a mean and needn't be a level. Weight in a distant band can pull a mark far out, and the centre too.", "The shares of the highest filled and the lowest empty state are means over any states that are degenerate with them. Those within 0.3 eV can differ, since a flatter band nearby can outweigh that state.", "The rest of the states lies in shells that aren't named, such as most elements' outer s, or in no orbital, as between the atoms. Most metals' empty p shells aren't projected on, so their neighbours' counts and shares take in part of that weight.", "These states are calculated without spin–orbit coupling, which would split In 5p and Te 5p, and could mix or swap the make-up of the band edges.", "The remaining notes are on the crystal's structure and ground state.", "The ground state's two gaps alone don't show whether spin–orbit coupling has inverted the bands.", "r²SCAN+rVV10 puts Cu's and Ag's filled d levels too high, so such a compound's gap is typically 0.6 to 1.1 eV too narrow, and can close."], "caution": "Some of these results are doubtful; see the notes after them.", "structure": {"cell": {"a": 8.259, "b": 8.261, "c": 7.165, "beta": 125.06}, "sites": [["Cu", "4a", 0, 0.0969, 0], ["In", "4a", 0.0433, 0.3608, 0.5004], ["Te", "4a", 0.379, 0.1437, 0.2488], ["S", "4a", 0.4136, 0.3882, 0.7514]], "relaxed_in": "r²SCAN+rVV10", "starting_structure": "a calculated one from the Open Quantum Materials Database"}, "values": {"filled_shells": {"Cu 3d": {"electrons_per_atom": 9.8, "centre_eV": -2.03, "lower_mark_eV": -3.7, "upper_mark_eV": -0.9}, "In 5s": {"electrons_per_atom": 1.1, "centre_eV": -6.59, "lower_mark_eV": -12.5, "upper_mark_eV": -2.6}, "In 5p": {"electrons_per_atom": 1.6, "centre_eV": null, "lower_mark_eV": null, "upper_mark_eV": -1.5}, "Te 5s": {"electrons_per_atom": 1.7, "centre_eV": -11.56, "lower_mark_eV": -12.1, "upper_mark_eV": -7.6}, "Te 5p": {"electrons_per_atom": 4.5, "centre_eV": -3.07, "lower_mark_eV": -5.6, "upper_mark_eV": -0.7}, "S 3p": {"electrons_per_atom": 4.7, "centre_eV": -4.22, "lower_mark_eV": -6.3, "upper_mark_eV": -1.3}}, "shares_within_0.3_eV_of_the_valence_band_top_percent": {"Cu 3d": 39, "Te 5p": 34, "S 3p": 21, "In 5p": 2, "Te 5s": 1, "the rest": 3}, "shares_within_0.3_eV_of_the_conduction_band_bottom_percent": {"In 5s": 28, "Te 5p": 19, "S 3p": 9, "Te 5s": 7, "Cu 3d": 6, "In 5p": 2, "the rest": 28}, "shares_of_the_highest_filled_state_percent": {"Cu 3d": 38, "Te 5p": 35, "S 3p": 24, "In 5p": 2, "the rest": 2}, "shares_of_the_lowest_empty_state_percent": {"In 5s": 31, "Te 5p": 17, "Te 5s": 8, "Cu 3d": 5, "S 3p": 3, "In 5p": 2, "the rest": 34}}, "ground_state": {"method": "r²SCAN+rVV10", "program": "our DFT code", "energy_above_hull_meV_per_atom": 23, "magnetic_order": "none"}, "notes_on_the_results": {"notes": ["Part of In 5p lies far down, among the s bands, which pull its lower mark down to −13.1 eV, and can pull its centre too, which comes out at −5.65 eV, so neither is given as a value.", "At the conduction-band bottom the band is so light that few k-points lie near it, so the shares within 0.3 eV of it may be off by 10 points."]}, "run_times": {"this_property": ["Our DFT code, r²SCAN+rVV10 single point with density of states (8 atoms, 180 k-points, 1,210-point k-mesh for the density of states): 46 s on 16 vCPUs (AMD EPYC)."]}}